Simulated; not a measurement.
{"formula": "O", "space_group": "Fmmm", "property": "effective masses", "method": {"name": "r²SCAN+rVV10 without spin–orbit coupling or phonons, as the bare bands' conductivity masses, averaged over each edge's carriers at 300 K", "program": "The DFT code and BoltzTraP2 26.3.1"}, "notes": ["A carrier's mass is the harmonic mean over directions.", "The distance to the next band is the least at one k-point, among the states within 0.1 eV of the edge.", "The moments are held in their order, which a real crystal may have lost at 300 K. Another order, even of nearly the same energy, can halve or double a heavy mass.", "Values are capped at 50 mₑ. A heavier mass is only rough, and the interpolation's noise can make it far too light.", "The remaining notes are on the crystal's structure and ground state.", "Where the moments lie on non-metals, the gap in r²SCAN+rVV10 can be far narrower than a hybrid functional's.", "r²SCAN+rVV10 can choose the wrong magnetic order, or give one to a crystal that really has none."], "caution": "Some of these results are doubtful; see the notes after them.", "values": {"electron_mass_mₑ": 3.1, "electron_masses_by_direction_mₑ": {"along a": 2.4, "along b": 2.7, "along c": 5.2}, "electron_density_of_states_mass_mₑ": 6.0, "effective_density_of_conduction_states_at_300_K_per_cm3": 3.7e+20, "distance_to_the_next_conduction_band_of_its_spin_eV": 0.26, "hole_mass_mₑ": 4.0, "hole_masses_by_direction_mₑ": {"along a": 2.2, "along c": 3.5, "along b": "over 50"}, "hole_density_of_states_mass_mₑ": 6.5, "effective_density_of_valence_states_at_300_K_per_cm3": 4.2e+20, "distance_to_the_next_valence_band_of_its_spin_eV": 0.33}, "structure": {"cell": {"a": 3.337, "b": 4.446, "c": 7.377}, "sites": [["O", "8i", 0, 0, 0.0817]], "relaxed_in": "r²SCAN+rVV10", "starting_structure": "a calculated one from the Materials Project"}, "ground_state": {"method": "r²SCAN+rVV10", "program": "dft", "energy_above_hull_meV_per_atom": 0, "magnetic_order": "antiferromagnetic"}, "notes_on_the_results": {"notes": ["Holes: 2.17 mₑ along a, 3.55 along c and 170 along b, with a harmonic mean of 4.01. Their density-of-states mass, with all bands and valleys, is 6.54 mₑ. At the edge's own wavevector, the next band of its spin lies 0.51 eV lower. Among the states within 0.1 eV of the edge, that vertical distance falls to about 0.33 eV.", "The gap of these bands, 2.48 eV, is well under HSE06's, 4.37, so their edges may be other states than the real ones, or have other shapes.", "The magnetic cell is twice as large as the crystal's primitive cell. That folds the bands, so the next band can be the same one, brought from another wavevector.", "The remaining notes are on the crystal's structure and ground state.", "The crystal's relaxation began in space group C2/m with 2 atoms in the primitive cell, and ended within 0.03 Å of the higher symmetry of space group Fmmm."], "on_the_method": {"known_error": "We have no test on magnets or on crystals of molecules or on bands as narrow as its electrons' and holes', whose masses depend strongly on the functional, and whose real carriers often hop as small polarons."}}, "run_times": {"this_property": ["r²SCAN+rVV10 single point with band energies, 4 runs (4 atoms, 864 k-points, spin-polarised): from 14 s (bands at 320 k-points) to 40 s (bands at 482 k-points) on 4 vCPUs (Intel Xeon), summing to 97 s.", "BoltzTraP2, band interpolation and Boltzmann transport (4 atoms, 8 bands, 742 irreducible k-points): 24 s on 4 vCPUs (AMD EPYC).", "Together these used 8.1 vCPU-minutes."]}}